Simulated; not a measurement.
{"material": "amorphous In₁₃Se₈₇", "nominal_atomic_percent": {"In": 13.0, "Se": 87.0}, "how_its_cells_were_made": "A learned potential (a NEP) cooled 6 melts of about 100 atoms (starting temperature 1200 K) at 0.7 K/ps, under 0.3 GPa, and another, PET-MAD, annealed them. VASP, in r²SCAN+rVV10 without spin, then relaxed each glass's atoms and volume at 0 K. The melts were cooled under a load, which was chosen to bring six trial glasses near their measured densities. So fast a quench leaves more disorder than a real glass has, and the composition may really crystallise or unmix.", "cells": 6, "density": {"method": "The volume that VASP's r²SCAN+rVV10 gave after the learned potential's quench.", "known_error": "It was about 4% under the measured density in 32 chalcogenide glasses and films.", "g_per_cm3": 4.67}, "thermal_conductivity": {"method": "Calculated by the harmonic theory of Allen and Feldman, in r²SCAN+rVV10 without spin, by our plane-wave PAW DFT code. That relaxed each cell's atoms again at its volume, to 0.003 eV/Å, and found its force constants by perturbation theory, at 300 eV and Γ. They were interpolated to 4×4×4 wavevectors, with the long-ranged forces of the Born charges. Those forces are left out in cells 2, 4 and 5, where the filled and empty levels at that k-point, which may be a defect's, lie within 0.5 eV, and the levels there are smeared by 0.05 eV. A mode's diffusivity sums its couplings to the others by the heat flux, and we gave that sum's delta function a Gaussian's standard deviation of 0.34 to 0.36 meV, which is four spacings of the lower half of the modes. The modes have Bose–Einstein statistics, and the structure is frozen at every temperature. Anharmonicity, the long free paths of sound waves, any electrons' heat and a film's interfaces are left out.", "known_error": "It usually reads low, and it failed its check on changes. For about 35 chalcogenide glasses and films at room temperature, it gave a median of about 0.75 of the measured value, and 0.6 to 1.15 for eight in ten. Most bulk selenides read about 0.7, as did Ge₂Sb₂Te₅, the best-measured film, while one laboratory's films and two Te-rich glasses mostly read high. It followed the changes among bulk Ge–Ga–Se glasses, but among like tellurides it did worse than assuming none. Other temperatures are unchecked, and many such glasses soften or crystallise below 600 K.", "numerical_tests": "In tests on about ten chalcogenide cells, another k-point moved the value at 300 K by up to 4%, and the recommended 500 eV by about 1% at most. Leaving out the Born charges' forces lowered it by 2 to 6%. VASP's force constants, with our own sum, gave 7% more in one cell. Twice the atoms moved GeSe₂'s by −1 ± 3%.", "cautions": ["Some of these results are doubtful; see the notes after them."], "at_300_k_w_per_m_k": 0.142, "its_standard_error_over_the_cells": 0.003, "by_cell_at_300_k_w_per_m_k": {"1": 0.134, "2": 0.142, "3": 0.147, "4": 0.133, "5": 0.141, "6": 0.152}, "thermal_diffusivity_at_300_k_mm2_per_s": 0.106, "by_temperature_w_per_m_k": {"100 K": 0.131, "150 K": 0.137, "200 K": 0.14, "250 K": 0.141, "300 K": 0.142, "400 K": 0.142, "500 K": 0.143, "600 K": 0.143}, "notes_on_the_results": {"cautions": ["In cell 5, some interpolated modes away from Γ are imaginary, and are left out."]}}, "minimum_thermal_conductivity": {"method": "Cahill and Pohl's formula, for comparison, with the speeds of sound from Voigt's averages of VASP's r²SCAN+rVV10 elastic constants. For those a learned potential proposed how the ions follow a strain.", "known_error": "It reads high. For about 35 chalcogenides, the value at 300 K was a median 1.3 times the measured one, and 1.1 to 2.1 for eight in ten. Such cells' Young's moduli average about 14% under the measured ones, so the speeds are probably a little low.", "longitudinal_and_transverse_speeds_km_per_s": [2.18, 1.16], "at_300_k_w_per_m_k": 0.26, "at_high_temperature_w_per_m_k": 0.26}, "thermodynamics": {"method": "Our harmonic sums over the same r²SCAN+rVV10 modes of our DFT code, at constant volume.", "known_error": "They weren't checked against measurements. They leave out anharmonicity, expansion, the glass transition and the configurational entropy.", "heat_capacity_j_per_g_k": {"100 K": 0.221, "150 K": 0.256, "200 K": 0.272, "250 K": 0.281, "300 K": 0.286, "400 K": 0.291, "500 K": 0.294, "600 K": 0.295}, "vibrational_entropy_at_300_k_j_per_k_and_mole_of_atoms": 44.4, "zero_point_energy_mev_per_atom": 23.6}, "vibrations": {"method": "Our sums over the same harmonic r²SCAN+rVV10 modes and Allen–Feldman diffusivities of our DFT code, with the cells pooled. A participation ratio is 1 where all atoms share a mode's energy equally.", "known_error": "They weren't checked against measurements. In four cells of various glasses, VASP's wavenumbers agreed within about 5 cm⁻¹ (root mean square). So small a cell describes the lowest band poorly, and overstates a localised mode's participation ratio.", "columns": ["per cent of the modes", "their mean diffusivity in mm²/s", "per cent of the conductivity at 300 K", "their mean participation ratio at Γ", "per cent of the infrared intensity at Γ, by the Born charges of cells 1, 3 and 6"], "by_wavenumber_per_cm": {"0 to 20": [3.2, 0.409, 13.0, 0.39, 0.8], "20 to 40": [10.8, 0.251, 26.7, 0.48, 2.9], "40 to 60": [13.1, 0.185, 23.7, 0.49, 4.3], "60 to 80": [11.6, 0.135, 15.3, 0.45, 6.4], "80 to 100": [9.4, 0.098, 8.9, 0.38, 5.8], "100 to 120": [7.6, 0.062, 4.5, 0.3, 4.4], "120 to 140": [5.8, 0.035, 1.9, 0.19, 7.5], "140 to 160": [4.0, 0.021, 0.8, 0.11, 8.3], "160 to 180": [4.6, 0.025, 1.1, 0.13, 12.8], "180 to 200": [4.3, 0.023, 0.9, 0.13, 13.9], "200 to 220": [5.8, 0.023, 1.2, 0.13, 16.2], "220 to 240": [6.2, 0.017, 0.9, 0.12, 9.8], "240 to 260": [5.7, 0.012, 0.6, 0.09, 2.7], "260 to 280": [6.5, 0.008, 0.4, 0.07, 3.6], "280 to 300": [1.3, 0.003, 0.0, 0.04, 0.7]}}, "dielectric_response": {"method": "Perturbation theory in r²SCAN+rVV10 by our DFT code, on one shifted k-point, with the ions' part from the harmonic modes at Γ. One soft mode can dominate that part in a cell, so these are medians over cells 1, 3 and 6.", "known_error": "These weren't checked against measurements, and defect levels in a quenched cell's gap can inflate them. In 99 chalcogenide cells the electronic constant was a median 6% above that of a method in VASP, and the static one 9%.", "electronic_dielectric_constant": 8.57, "static_dielectric_constant": 14.1, "mean_born_charges_e": {"In": 2.91, "Se": -0.43}}, "run_times": ["r²SCAN+rVV10 relaxation, perturbation theory with a field and Allen–Feldman sums in our DFT code, 3 runs (97 to 104 atoms): 1,110 to 1,321 s each on 16 vCPUs (AMD EPYC).", "r²SCAN+rVV10 relaxation, perturbation theory and Allen–Feldman sums in our DFT code, 3 runs (97 to 103 atoms): 838 to 1,063 s each on 16 vCPUs (AMD EPYC)."]}